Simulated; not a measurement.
{"formula": "Th2Se5", "space_group": "Pbcn", "property": "the gap and the moments in HISS, a hybrid with two range separations", "method": {"name": "a middle-range hybrid, starting from the crystal as relaxed in r²SCAN", "program": "dft", "run_in": "HISS", "in_general": "HISS has exact exchange only at middle range (Lucero et al., 2012). Spin–orbit coupling and zero-point motion are left out. Allowing for those, in our tests it usually beat HSE06 in main-group semiconductors above 1.5 eV (tetrahedral ones mostly within 0.3), copper and silver halides, and wide-gap ionic crystals, though there it stays too narrow. Narrower gaps were too wide, and transition-metal oxides' by up to 3 eV. The DFT code gives the levels and the moments, and our own scripts find the band edges among them.", "caveats": ["The authors of HISS fitted its three parameters partly to the band gaps of a small set of solids, and this crystal may have been among them."]}, "notes": ["The DFT code calculated the crystal as relaxed in r²SCAN, with no atom moved, in HISS, which has exact exchange only at middle range, on PBE: at most 36%, where two electrons are 0.8 Å apart, and none where they meet or are far apart."], "structure": {"cell": {"a": 8.029, "b": 10.722, "c": 8.041}, "sites": [["Th", "8d", 0.262, 0.1471, -0.0129], ["Se", "4c", 0, 0.7496, 0.25], ["Se", "8d", 0.11, 0.1021, 0.3596], ["Se", "8d", 0.1325, 0.3927, 0.1162]], "relaxed_in": "r²SCAN", "starting_structure": "a measured one from the Crystallography Open Database"}, "values": {"band_gap_by_HISS_in_eV": 1.59, "excess_of_the_least_direct_gap_over_the_band_gap_by_HISS_in_eV": 0.03}, "notes_on_the_results": {"notes": ["Band gap (HISS): 1.59 eV, indirect, from a point near k = (0.43, 0.49, 0.08) to a point near k = (0.43, 0, 0.08). At their nearest, the two edges' k-points lie 0.29 Å⁻¹ apart. The least direct gap is 1.62 eV, at a point near k = (0.43, 0, 0.08). r²SCAN's own gap is 1.04 eV, and its least direct gap is 1.07 eV. Here k is in the reciprocal axes of the conventional cell."]}, "run_times": {"this_calculation": ["HISS single point with band energies (28 atoms, 24 k-points, bands at 4 k-points): 13 min on 32 vCPUs (AMD EPYC)."]}}